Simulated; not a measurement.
{"formula": "Sc4O5", "space_group": "I4/m", "property": "surface energy and work function", "of": {"face": "(1 1 0)", "termination": "half a plane of O, with Sc at 0.91 Å and O at 1.05 Å beneath it as cut"}, "method": {"name": "r²SCAN on a slab", "program": "dft", "known_error": "In our r²SCAN tests, work functions were 0.2 eV too low on average and up to 0.7 (37 faces of 16 crystals), and five elements' mean surface energies within 21% of measurement; compounds' are untested."}, "notes": ["Those differ slightly, which adds to the error of any difference between the runs, and can by itself fail a check.", "The surface stress is rough: in our test on one face of a metal, it went from 0.8 to 1.9 N/m with the mesh and the thickness.", "The cut leaves half of one plane on each side, and a face that ends in a whole plane can have very different values.", "The cut breaks 18.8 Sc–O (2.15 to 2.16 Å) bonds per nm², for the two new faces together.", "The slab is bare and stoichiometric. A learned potential (PET-OMat) chose its cut and starting positions, from which r²SCAN relaxed it. A reconstruction may have been missed, and no other thickness was tried."], "structure": {"cell": {"a": 6.948, "c": 4.333}, "sites": [["Sc", "8h", 0.1057, 0.2914, 0], ["O", "2a", 0, 0, 0], ["O", "8h", 0.1848, 0.6022, 0]], "relaxed_in": "r²SCAN", "starting_structure": "a calculated one from the Alexandria database", "slab": {"atoms": 54, "thickness_A": 14.7, "surface_cell": {"a": 4.33, "b": 9.83, "gamma": 90.0}}}, "values": {"surface_energy_J_per_m2": 1.44, "work_function_eV": 3.0, "tensile_surface_stress_averaged_over_directions_N_per_m": 1.2, "outer_atoms_move_out_from_slab_middle_A": {"O": -0.19}}, "ground_state": {"method": "r²SCAN", "program": "dft", "energy_above_hull_meV_per_atom": 89, "magnetic_order": "none"}, "notes_on_the_results": {"notes": ["Another cut of this face gives 1.43 J/m², as the mean of its two sides."]}, "run_times": {"this_property": ["The learned potential PET-OMat, first guess at the structure, which DFT may not use (9 atoms): 14 s on 4 vCPUs (AMD EPYC).", "The learned potential PET-OMat, screening and relaxations of candidate slabs, 3 runs (at most 112 atoms): from 32 s (1 face) to 3.2 min (14 faces) on 16 vCPUs, summing to 4.3 min.", "r²SCAN relaxation in a fixed cell (45 atoms, 36 k-points, cell with vacuum, 6 steps): 2.4 min on 4 vCPUs (Intel Xeon Platinum 8175M).", "r²SCAN relaxation in a fixed cell, 3 runs (cell with vacuum): from 40 s (27 atoms, 49 k-points, 6 steps) to 69 s (54 atoms, 36 k-points, 7 steps) on 16 vCPUs (AMD EPYC), summing to 2.7 min.", "r²SCAN single point (45 atoms, 64 k-points, cell with vacuum): 2.9 min on 4 vCPUs (Intel Xeon 6975P-C).", "r²SCAN single point (9 atoms, 1,920 k-points): 4.8 min on 4 vCPUs (AMD EPYC 7R43).", "r²SCAN single point, 5 runs: from 32 s (9 atoms, 2,366 k-points) to 1.7 min (54 atoms, 78 k-points, cell with vacuum) on 16 vCPUs, summing to 5.1 min.", "r²SCAN single point (9 atoms, 2,178 k-points): 55 s on 4 vCPUs (AMD EPYC 9R45).", "Together these used 4.0 vCPU-hours.", "These runs were for 4 cuts of its faces together."]}}